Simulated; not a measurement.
{"material": "amorphous Si₈₆P₁₄ oxide", "nominal_atomic_percent": {"O": 67.43, "P": 4.56, "Si": 28.01}, "how_its_cells_were_made": "The learned potential PET-MAD-S 1.6 cooled 6 melts of about 99 atoms (starting temperature 4200 to 4500 K) at 92 to 99 K/ps, with its pressure corrected to DFT's, to 45% of their starting temperature, and then to 300 K in a few ps. VASP, in r²SCAN+rVV10 without spin, then relaxed each glass's atoms and volume at 0 K. Springs kept the hot anions from pairing. So fast a quench leaves more disorder than a real glass has, and the composition may really crystallise or unmix.", "cell": "Number 1 of 6. One cell's values scatter about the glass's.", "atoms_in_the_cell": {"O": 66, "P": 4, "Si": 28}, "structure": {"method": "A learned potential's quench, last relaxed in r²SCAN+rVV10 by our DFT code.", "cubic_cell_side_angstrom": 11.183, "positions_angstrom": {"O": [[5.96, 10.57, 4.76], [7.9, 10.39, 10.63], [3.85, 6.9, 2.11], [5.57, 8.49, 3.13], [8.15, 1.59, 2.4], [0.97, 7.11, 4.26], [3.47, 10.82, 2.1], [3.21, 3.79, 7.34], [5.95, 1.27, 6.7], [3.77, 7.58, 9.79], [7.41, 6.8, 9.85], [5.89, 6.92, 7.71], [1.58, 9.06, 2.77], [7.01, 4.7, 8.43], [8.09, 5.45, 0.85], [6.9, 3.73, 10.98], [2.49, 5.86, 0.04], [3.82, 6.33, 6.56], [5.03, 3.07, 9.45], [1.79, 0.24, 4.09], [0.86, 0.11, 8.97], [8.13, 8.08, 0.73], [9.27, 11.11, 4.18], [10.73, 0.14, 6.25], [5.73, 0.56, 9.95], [6.3, 6.37, 2.08], [0.05, 3.87, 3.24], [4.87, 4.87, 0.78], [6.03, 5.79, 5.39], [9.96, 6.76, 10.56], [6.49, 2.01, 4.29], [10.3, 9.34, 11.08], [10.59, 0.89, 1.99], [10.64, 2.75, 5.61], [10.26, 5.34, 5.11], [4.09, 1.18, 4.89], [1.12, 7.82, 10.03], [10.37, 1.9, 8.2], [10.09, 8.58, 8.64], [8.51, 1.49, 6.48], [1.41, 2.6, 8.83], [7.42, 10.88, 8.14], [0.01, 9.34, 4.59], [2.01, 1.66, 6.38], [1.5, 5.34, 6.1], [10.49, 7.96, 2.52], [9.17, 9.16, 6.19], [3.55, 9.52, 4.4], [3.57, 9.94, 10.82], [8.68, 3.53, 4.05], [1.36, 2.53, 1.45], [6.65, 3.78, 2.39], [3.64, 1.37, 11.13], [3.61, 1.29, 8.44], [1.44, 0.06, 0.59], [5.27, 8.2, 5.77], [10.97, 7.3, 6.62], [11.01, 1.79, 10.61], [2.53, 4.68, 2.31], [2.2, 5.88, 8.59], [7.43, 2.25, 8.76], [8.49, 6.84, 7.43], [5.32, 8.29, 0.69], [2.26, 2.8, 4.0], [8.7, 10.27, 1.87], [5.79, 9.23, 9.5]], "P": [[0.36, 8.33, 3.45], [5.32, 6.71, 6.27], [5.3, 7.47, 2.01], [0.35, 1.46, 9.16]], "Si": [[5.65, 0.97, 5.14], [6.57, 4.76, 1.1], [7.48, 2.77, 3.28], [10.18, 3.85, 4.48], [10.03, 10.22, 5.3], [7.26, 6.29, 8.35], [8.43, 6.71, 11.13], [2.7, 5.32, 7.17], [10.11, 1.59, 6.6], [9.63, 7.97, 7.22], [0.47, 1.31, 0.87], [3.05, 11.16, 0.55], [5.11, 9.22, 4.53], [6.61, 3.48, 9.44], [2.36, 6.79, 9.91], [4.6, 8.76, 10.47], [8.79, 9.51, 0.48], [6.74, 10.54, 9.56], [4.5, 1.58, 9.76], [2.58, 10.23, 3.33], [0.32, 6.27, 5.52], [2.52, 1.48, 4.86], [7.33, 1.21, 7.54], [10.72, 8.13, 10.08], [1.53, 3.48, 2.74], [9.18, 0.39, 2.63], [3.46, 5.48, 1.27], [2.61, 2.33, 7.72]]}}, "density": {"method": "The volume that VASP's r²SCAN+rVV10 gave after the learned potential's quench.", "known_error": "It was 4% from the measured density (root mean square) in 45 oxide glasses and dense films.", "g_per_cm3": 2.33}, "thermal_conductivity": {"method": "Calculated by the harmonic theory of Allen and Feldman, in r²SCAN+rVV10 without spin, by our plane-wave PAW DFT code. That relaxed the cell's atoms again at its volume, to 0.003 eV/Å, and found its force constants by perturbation theory, at 500 eV and Γ. They were interpolated to 4×4×4 wavevectors, with the long-ranged forces of the Born charges. A mode's diffusivity sums its couplings to the others by the heat flux, and we gave that sum's delta function a Gaussian's standard deviation of 1.6 meV, which is four spacings of the lower half of the modes. The modes have Bose–Einstein statistics, and the structure is frozen at every temperature. Anharmonicity, the long free paths of sound waves, any electrons' heat and a film's interfaces are left out.", "known_error": "It usually reads low, and it failed its check on films. For about 55 bulk oxide glasses at room temperature, it gave a median 0.8 of the measured value, and 0.65 to 1.1 for eight in ten. About a quarter of those were measured as diffusivities, which we multiplied by our own heat capacities. For 19 oxide and nitride films the median was 0.8 too, but that range was 0.5 to 1.6, and it predicted the changes between one laboratory's films no better than assuming none. In–Zn and In–Ga–Zn oxides read 0.45 to 0.75, and no oxide of Hf or Zr could be checked. Other temperatures are nearly unchecked, and the cold values can be much lower still, as Si₃N₄'s was at 100 K.", "at_300_k_w_per_m_k": 0.994, "along_x_y_and_z_at_300_k_w_per_m_k": [0.942, 1.0, 1.04], "by_temperature_w_per_m_k": {"100 K": 0.492, "150 K": 0.687, "200 K": 0.822, "250 K": 0.92, "300 K": 0.994, "400 K": 1.09, "500 K": 1.16, "600 K": 1.2}}, "dielectric_response": {"method": "Perturbation theory in r²SCAN+rVV10 by our DFT code, on a shifted 2×2×2 mesh, with the ions' part from the harmonic modes at Γ. One soft mode can dominate that part in a cell.", "known_error": "These weren't themselves checked against measurements. In 356 oxide cells both constants were a median 2% above those of a method in VASP, whose static constant erred by about 25% against measured oxides. That one was 1.6 to 1.8 times too high for five of nine films with much La or Zr, and only 0.4 to 0.6 of the four highest measured constants, those of Nb₂O₅, SrTa₂O₆, LaLuO₃ and a bismuth borate.", "electronic_dielectric_constant": 2.21, "static_dielectric_constant": 4.11, "mean_born_charges_e": {"O": -1.61, "P": 3.4, "Si": 3.3}}, "run_times": ["r²SCAN+rVV10 relaxation, perturbation theory with a field and Allen–Feldman sums in our DFT code (98 atoms): 385 s on 16 vCPUs (AMD EPYC)."]}